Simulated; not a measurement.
{"property": "capture of carriers at a defect's level", "host": "3C-SiC", "formula": "SiC", "space_group": "F-43m", "defect": "F on a site of C", "symbol": "F_C", "level": "(+2/+1)", "series": ["Capture at the levels of F_C in 3C-SiC", "Capture at the (+2/+1) level of F_C in 3C-SiC, alone and with a neighbouring defect", "Capture at the (+2/+1) level of defects on a site of C in 3C-SiC", "Capture at the (+2/+1) level of F on a group-IV site, in several hosts"], "method": "Every value is calculated by DFT, and not measured, in our plane-wave PAW DFT code. Each is under its method's name: the screened hybrid HSE06; DD-r²SCAN, which is r²SCAN with a share of 1/ε∞ = 0.153 of unscreened exact exchange; the middle-range hybrid HISS; or plain r²SCAN, whose gap is too narrow. The cell has 216 sites, on r²SCAN's lattice, with a shifted 2×2×2 k-mesh and smooth cutoffs centred on 510 eV (HSE06 and HISS) and 570 eV (DD-r²SCAN and r²SCAN). Each charge's start came from a search of many sites, shapes and spins in r²SCAN and HSE06. HSE06 relaxed those starts. To find two states that a downhill path joins, one charge's structure is then given the other charge and relaxed. Each method relaxed both states at those spins, and followed each along the line through the minima, with closed shells kept unpolarised. Lower electronic states were searched for at both minima's structures, and not at the other points. The points take a looser SCF tolerance than the default, which moved a test's energy by under 0.2 meV. Where the carrier leaves its orbital on the defect, the difference of the two curves is extended as a straight line. Levels have Kumagai and Oba's correction (Phys. Rev. B 89, 195205), and count from that method's own band edges. The ions beyond the cell are added, as a second vibration that a point charge displaces, to the relaxation energies, Huang–Rhys factors, light, barriers and cross-sections. Cross-sections follow Alkauskas, Yan and Van de Walle (Phys. Rev. B 90, 075202), on each method's anharmonic curves. All take HSE06's electron–phonon coupling with the bands within 26 meV of the edge, uncorrected for the cell's charge, and a point charge's Sommerfeld factor at HSE06's harmonic mean mass. That analysis is by our own code. There is no spin–orbit coupling, dispersion term, vibrational entropy or narrowing of the gap by vibrations.", "lab_check": {"result": "This kind missed most of the marks that were set before it was compared with measurements. Only its levels passed. The figures are HSE06's, mostly for Si, Ge and GaN, and no gate oxide or silicon nitride was checked.", "levels": "Passed in HSE06 and DD-r²SCAN, and missed in the other two. 55 of 57 were found, and missed by 0.13 eV on average (10% of the gap), and by up to 0.67. DD-r²SCAN's missed by 0.13, HISS's by 0.18 and r²SCAN's by 0.28. Differences within a host missed by 0.14 eV, which is 90% of their mean size, though those over 0.2 eV had the right sign in 93% of pairs. The only three in oxides (Ga₂O₃ and ZnO) were all about 0.4 eV too shallow (34 to 71% of their depth). HSE06's gaps of GaN and AlN are 8% too narrow, and the other hybrids' 5 to 16% too wide. Oxides' gaps may be further off.", "relaxation_energies": "Missed. 20 were too large by 0.17 eV on average (53% of the measured mean), as an offset and not a factor, and the other hybrids' were larger still. In GaN about 0.07 eV of that comes from how the measured ones are defined. Changes within a host were good to 28%, and those over 0.1 eV had the right sign in 96% of pairs. Ten phonon energies were 37% too low, largely as they leave out the ions beyond the cell.", "light": "Missed. All 16 energies were too low, by 0.45 eV on average (17%; DD-r²SCAN's missed by 12% and HISS's by 11%) and by up to 1.3 in ZnO, though changes over 0.2 eV within a host all had the right sign. Ten widths in GaN were within 11% on average, but their order was unreliable.", "cross_sections": "Missed badly. 30 of 44 got a value. The 16 that release under three times their relaxation energy were off by a median factor of 10, and by up to 10⁵. The other 14 were off by a median factor of about 6,000, and by up to 10¹⁰ or more, nearly all too low, as were all 7 at attractive centres.", "barriers": "Missed. The cross-sections' own had a value for only 11, which missed by 0.02 eV on average, or as much as their size. Of the 16 classical barriers on the curves, 8 were under 0.1 eV, and the rest were 0.12 to 2.3 eV. So a high barrier or a small cross-section here doesn't show that the real capture is slow."}, "known_error": "A random sample, of 69 levels of 25 defects, was repeated in HSE06 in a cell about twice as large, at one k-point. In gaps over 2 eV the levels moved by 0.3% of the gap on average, the relaxation energies by 1.5% of their mean and the barriers by 5% of theirs. In narrower gaps those were 1.3%, 7% and 27%, the last mostly in a few cases. Cross-sections typically moved under twofold, but at worst by over 10⁵ (in Ge). By the later, fuller set of those repeats, about one in nine distances between the minima, and one in seven Huang–Rhys factors, moved by 10% or more. Searching 26 crossings in all coordinates changed their barriers by about 20% of their mean, and lowered 5 by over 0.1 eV. In a small cell, VASP's HSE06 repeated 172 sums of the two relaxation energies to 0.3% of their mean in the wider gaps, and to 0.5% in the narrower. In one more it ended in another electronic state, and was 55% higher. A barrier that rests on an extended curve is rough. Searching 47 defects again, with three times the random moves, found a state that was over 0.1 eV lower at 5 of their 154 stable charges (3%), all in oxides.", "definitions": "Q is the mass-weighted distance along the straight line from the higher charge's minimum (x = 0) to the lower's (x = 1). A charge's relaxation energy is its energy at the other's structure above its own minimum. Its phonon energy is from the cell's curvature along Q about that minimum, and its Huang–Rhys factor counts the phonons in its relaxation. A barrier on the curves is the least classical energy at which the two states meet, with the carrier at its band's edge. Tunnelling or a crossing off the line can make a real activation energy far lower, and a repulsive centre's field adds to it. Marcus's is (released − λ)²/4λ, for the mean relaxation energy λ, where the two are within twofold. A capture is inverted if it releases more than the final charge's relaxation energy. Light's energies are vertical ones, between the level and that band's edge. They're given where they lie in the gap and both charges keep the carrier on the defect, and don't show that it glows. A width is at half height, for a Gaussian. It takes one vibration along the line for all those in the cell, and so is narrower than they would give wherever soft and stiff ones both take part. A cross-section is for direct capture by many phonons alone, into one final structure, and is the coefficient over √(3kT/m), with the density-of-states mass. It leaves out capture through excited or hydrogen-like states, other vibrations, Auger capture and light, so a real one can be far larger. The carrier is taken to be in its band, though many oxides trap holes by themselves. A host's atom between the sites, with an empty site beside it, has sometimes just swung aside by about 1 Å, with its bonds whole. A small v is a vacancy.", "notes_with_values_in_HSE06_unless_they_name_another_method": ["Some of these results are doubtful; see the notes after them."], "band_gap_eV": {"HSE06": 2.23, "DD-r²SCAN": 2.6, "HISS": 2.75, "r²SCAN": 1.72}, "level_above_valence_band_eV": {"HSE06": 1.26, "DD-r²SCAN": 1.33, "HISS": 1.53, "r²SCAN": 0.89}, "distance_between_the_minima_u½Å": {"HSE06": 4.38, "DD-r²SCAN": 4.4, "HISS": 4.55, "r²SCAN": 4.27}, "longest_move_of_an_atom_Å": {"HSE06": 0.71, "DD-r²SCAN": 0.72, "HISS": 0.73, "r²SCAN": 0.7}, "part_of_each_relaxation_energy_from_ions_beyond_the_cell_eV": 0.08, "states": [{"charge": 2, "net_spin_μB": 1, "structure_in_HSE06": "One F lies 0.31 Å from a 4-fold site of C, with 2 Si at 1.79 to 2.34 Å.", "relaxation_energy_eV": {"HSE06": 1.09, "DD-r²SCAN": 1.02, "HISS": 1.19, "r²SCAN": 0.95}, "phonon_energy_meV": {"HSE06": 28, "DD-r²SCAN": 26, "HISS": 28, "r²SCAN": 27}, "Huang_Rhys_factor": {"HSE06": 37.0, "DD-r²SCAN": 37.0, "HISS": 41.0, "r²SCAN": 33.0}}, {"charge": 1, "net_spin_μB": 0, "structure_in_HSE06": "One F lies 0.85 Å from a 4-fold site of C, with 2 Si at 1.78 Å.", "relaxation_energy_eV": {"HSE06": 0.4, "DD-r²SCAN": 0.55, "HISS": 0.61, "r²SCAN": 0.33}, "phonon_energy_meV": {"HSE06": 34, "DD-r²SCAN": 36, "HISS": 37, "r²SCAN": 33}, "Huang_Rhys_factor": {"HSE06": 10.0, "DD-r²SCAN": 14.0, "HISS": 15.0, "r²SCAN": 8.3}}], "electron_capture": {"reaction": "F_C(+2) + e⁻ → F_C(+1)", "centre": "attractive", "energy_released_eV": {"HSE06": 0.97, "DD-r²SCAN": 1.27, "HISS": 1.22, "r²SCAN": 0.83}, "barrier_on_the_curves_eV": {"HSE06": "not found, as the level stops moving", "DD-r²SCAN": "not found, as the level stops moving", "HISS": "not found, as the level stops moving", "r²SCAN": "not found, as the level stops moving"}, "Marcus's_barrier_eV": {"DD-r²SCAN": 0.08, "HISS": 0.03}, "emitted_light_eV": {"HSE06": 0.56, "DD-r²SCAN": 0.72, "HISS": 0.61, "r²SCAN": 0.51}, "absorbed_light_that_frees_the_carrier_eV": {"HSE06": 2.06, "DD-r²SCAN": 2.29, "HISS": 2.41}, "no_cross_section": "The curves give none."}, "hole_capture": {"reaction": "F_C(+1) + h⁺ → F_C(+2)", "centre": "repulsive", "energy_released_eV": {"HSE06": 1.26, "DD-r²SCAN": 1.33, "HISS": 1.53, "r²SCAN": 0.89}, "barrier_rests_on_an_extended_curve_in": "HSE06 and DD-r²SCAN", "barrier_on_the_curves_eV": {"HSE06": 0.01, "DD-r²SCAN": 0.03, "HISS": 0.04, "r²SCAN": 0.0}, "Marcus's_barrier_eV": {"DD-r²SCAN": 0.1, "HISS": 0.11}, "emitted_light_eV": {"HSE06": 0.17, "DD-r²SCAN": 0.31, "HISS": 0.34}, "absorbed_light_that_frees_the_carrier_eV": {"HSE06": 1.66, "DD-r²SCAN": 1.88, "HISS": 2.15, "r²SCAN": 1.22}, "no_cross_section": "No usable electron–phonon coupling was obtained."}, "agreement_between_methods": {"the_level_lies": {"in the gap's upper half": "HSE06, DD-r²SCAN, HISS and r²SCAN"}, "the_electron's_capture_is": {"inverted": "HSE06, DD-r²SCAN, HISS and r²SCAN"}, "the_hole's_capture_is": {"inverted": "HSE06, DD-r²SCAN and HISS", "not inverted": "r²SCAN"}, "range_of_λ_among_the_hybrids_as_percent_of_its_mean": 19}, "atoms_in_HSE06": {"orbital_that_takes_the_carrier": "By Löwdin's projections at x = 0.5 and one k-point, which can make like atoms differ, it has 23% on Si3 (mostly p), 22% on Si4 (mostly p) and 7% on Si2 (mostly p), and 7% on the half of the atoms that is furthest from the defect.", "bonds_and_near_distances_that_change_most_Å_from_+2_to_+1": ["Si2–F1 2.340 → 1.784", "C2–Si4 1.819 → 1.950", "Si3–C1 1.819 → 1.950", "Si6–C4 1.924 → 1.875", "Si7–C5 1.924 → 1.875", "Si5–C3 1.921 → 1.875"], "columns": "atom | place at x = 0, in Å from the defect's middle | move to x = 1, in Å | moments at x = 0 and 1, in μB | Bader charges likewise", "nearest_atoms": ["F1 | 0.00 0.00 0.00 | 0.67 0.18 -0.18 | 0.05 0.00 | -0.96 -1.01", "Si1 | 1.03 -1.03 1.04 | 0.10 -0.01 0.01 | 0.04 0.00 | 2.92 2.92", "Si2 | 1.11 1.46 -1.46 | 0.02 -0.06 0.07 | 0.11 0.00 | 2.70 2.92", "Si3 | -1.46 -1.11 -1.46 | 0.02 0.25 0.25 | 0.11 0.00 | 2.70 2.17", "Si4 | -1.46 1.46 1.11 | 0.02 -0.25 -0.25 | 0.11 0.00 | 2.70 2.17", "C1 | -0.17 -2.01 -2.36 | -0.03 0.09 0.09 | 0.01 0.00 | -2.86 -2.78", "C2 | -0.17 2.36 2.01 | -0.03 -0.09 -0.09 | 0.01 0.00 | -2.86 -2.78", "C3 | -2.37 -2.01 -0.17 | -0.06 -0.02 0.01 | 0.01 0.00 | -2.86 -2.87", "C4 | -2.36 0.19 -2.36 | -0.06 0.01 -0.02 | 0.01 0.00 | -2.87 -2.87", "C5 | -2.36 2.36 -0.19 | -0.06 0.02 -0.01 | 0.01 0.00 | -2.87 -2.87", "Si5 | -3.47 -3.12 -1.28 | 0.00 0.01 0.01 | 0.01 0.00 | 2.85 2.86", "Si6 | -3.47 -0.93 -3.47 | 0.00 0.01 0.01 | 0.01 0.00 | 2.84 2.86", "Si7 | -3.47 3.47 0.93 | 0.00 -0.01 -0.01 | 0.01 0.00 | 2.84 2.86"]}, "curves_in_HSE06": {"columns": "x | Q in u½Å | the cell's energy in eV above its own minimum, of F_C(+2) | of F_C(+1). Brackets mark a point that the curve leaves out, as one charge's electrons are changing their state there or before it, and a dash one that wasn't obtained.", "points": ["-0.95 | -4.16 | 2.603 | 2.904", "-0.72 | -3.13 | 1.407 | 1.740", "-0.49 | -2.14 | 0.615 | 0.968", "-0.33 | -1.44 | 0.259 | 0.616", "0.00 | 0.00 | 0.000 | 0.323", "0.17 | 0.73 | 0.042 | 0.313", "0.33 | 1.46 | 0.127 | 0.314", "0.50 | 2.19 | 0.231 | 0.272", "0.67 | 2.92 | 0.383 | 0.173", "0.83 | 3.65 | 0.630 | 0.058", "1.00 | 4.38 | 1.010 | 0.000", "1.28 | 5.59 | (1.953) | 0.264", "1.41 | 6.15 | (2.386) | 0.624", "1.58 | 6.91 | – | 1.425", "1.75 | 7.66 | – | 2.620"]}, "host_crystal": {"primitive_cell_Å": ["2.1783 -2.1783 0.0000", "-2.1783 0.0000 -2.1783", "2.1783 2.1783 0.0000"], "supercell_matrix": [[-3, 0, 3], [-3, 0, -3], [-3, -6, -3]], "nearest_image_Å": 13.1, "means_over_directions_in_r²SCAN": {"optical_permittivity": 6.55, "static_permittivity": 9.86, "mean_longitudinal_optical_phonon_meV": 121}, "masses_of_one_band_and_valley_in_HSE06": {"electron": {"density_of_states": 0.32, "harmonic_mean": 0.28}, "hole": {"density_of_states": 1.7, "harmonic_mean": 0.46}}}, "notes_on_the_results": {"notes_with_values_in_HSE06_unless_they_name_another_method": ["In HSE06, DD-r²SCAN, HISS and r²SCAN the level stops moving along the line before it reaches the conduction band. An excited state, which an extended curve may follow, or other motions could still take it there, so this doesn't show that electrons are captured slowly.", "In HSE06, DD-r²SCAN, HISS and r²SCAN an atom moves by over 0.6 Å, so one straight vibration describes the change only roughly."]}, "run_times": ["HSE06 relaxation and search for lower electronic states in our DFT code, 3 runs (216 atoms): 34 to 73 s each on one H100.", "HSE06 in our DFT code: both charges' relaxations, the points of both curves, and the searches for lower electronic states (216 atoms): 326 s on one H100.", "HSE06 relaxation of the perfect supercell, and band edges in the primitive cell, in our DFT code (216 atoms): 14 s on one H100.", "HSE06 electron–phonon couplings with the band edges in our DFT code (216 atoms): 199 s on one H100.", "DD-r²SCAN in our DFT code: both charges' relaxations, the points of both curves, and the searches for lower electronic states (216 atoms): 547 s on one H100.", "DD-r²SCAN relaxation of the perfect supercell, and band edges in the primitive cell, in our DFT code (216 atoms): 22 s on one H100.", "HISS in our DFT code: both charges' relaxations, the points of both curves, and the searches for lower electronic states (216 atoms): 380 s on one H100.", "HISS relaxation of the perfect supercell, and band edges in the primitive cell, in our DFT code (216 atoms): 24 s on one H100.", "r²SCAN in our DFT code: both charges' relaxations, the points of both curves, and the searches for lower electronic states (216 atoms): 2,361 s on 32 vCPUs (AMD EPYC 9755).", "r²SCAN relaxation of the perfect supercell, and band edges in the primitive cell, in our DFT code (216 atoms): 56 s on 32 vCPUs (AMD EPYC 9755)."]}